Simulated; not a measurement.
{"formula": "Pd2Au5Zn5", "space_group": "C2/m", "property": "Mössbauer parameters", "of": {"nucleus": "197Au"}, "method": {"name": "r²SCAN", "program": "dft", "known_error": "Those of linear gold(I) were 11 to 38% too small, and those of square-planar gold(III) up to 1.9 mm/s off, most of all where the measured one is near zero."}, "notes": ["Spin–orbit coupling is left out, which can move the gradients at and beside Au. In our tests it moved some heavy elements' by next to nothing, and Bi's in Bi₂Se₃ by over half."], "structure": {"cell": {"a": 12.52, "b": 3.884, "c": 8.945, "beta": 120.27}, "sites": [["Pd", "4i", 0.3326, 0, 0.9869], ["Au", "2a", 0, 0, 0], ["Au", "4i", 0.0694, 0, 0.7417], ["Au", "4i", 0.1826, 0, 0.5356], ["Zn", "2d", 0, 0.5, 0.5], ["Zn", "4i", 0.2573, 0, 0.2258], ["Zn", "4i", 0.421, 0, 0.7564]], "relaxed_in": "r²SCAN", "starting_structure": "a calculated one from the Alexandria database"}, "values": {"sites": {"Au1": {"isomer_shift_mm_per_s": null, "quadrupole_splitting_mm_per_s": 2.0, "Vzz_1e21_V_per_m2": 17.8, "asymmetry": 0.62, "Vzz_axis": "at 49° to its shortest bond (to Zn)"}, "Au2": {"isomer_shift_mm_per_s": null, "quadrupole_splitting_mm_per_s": 0.97, "Vzz_1e21_V_per_m2": 9.09, "asymmetry": 0.12, "Vzz_axis": "along b"}, "Au3": {"isomer_shift_mm_per_s": null, "quadrupole_splitting_mm_per_s": -0.97, "Vzz_1e21_V_per_m2": -8.82, "asymmetry": 0.48, "Vzz_axis": "along a"}}}, "ground_state": {"method": "r²SCAN", "program": "dft", "energy_above_hull_meV_per_atom": 43, "magnetic_order": "none"}, "notes_on_the_results": {"notes": ["The parameters are for atoms at rest. Velocities are for the γ ray of 77.3 keV. The splitting has the sign of eQVzz, for the ground level's tabulated quadrupole moment Q of +547 mb (Stone, IAEA, INDC(NDS)-0833, 2021). A site's number counts its element's sites in the structure's order.", "At Au1 the isomer shift comes out as +1.66 mm/s.", "At Au2 the isomer shift comes out as +1.37 mm/s.", "At Au3 the isomer shift comes out as +1.78 mm/s.", "By Löwdin's projections in the DFT code, Au1's d orbitals hold 9.77 electrons, and dxy + dx²−y² − (dxz + dyz)/2 − dz² is 0.00, with z along the axis of Vzz; Au2's d orbitals hold 9.77 electrons, and dxy + dx²−y² − (dxz + dyz)/2 − dz² is 0.00, with z along the axis of Vzz; Au3's d orbitals hold 9.78 electrons, and dxy + dx²−y² − (dxz + dyz)/2 − dz² is +0.01, with z along the axis of Vzz. These counts move charge from anions to cations, so they compare only between sites with like neighbours, and to about 0.03 electron. A positive imbalance makes Vzz more positive, but uneven p orbitals, which aren't counted, often outweigh it.", "The isomer shift is against a source in Pt, from the density at the nucleus by a straight line that is fitted to the measured shifts of 12 sites. It misses those by nearly a fifth of their range, so the shift isn't given as a value."]}, "run_times": {"this_property": ["r²SCAN single point with electric field gradients (12 atoms, 1,080 k-points): 56 s on 16 vCPUs (Intel Xeon).", "r²SCAN single point with electric field gradients on a coarser k-mesh as a check (12 atoms, 525 k-points): 56 s on 4 vCPUs (Intel Xeon).", "r²SCAN single point (12 atoms, 525 k-points): 31 s on 16 vCPUs (AMD EPYC).", "Together these used 27 vCPU-minutes."]}}